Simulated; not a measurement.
{"guest": "In", "face": "Rh(111)", "about": "In in place of Rh, from the face inwards. That bears on whether it gathers at the face of a growing film of Rh, or is buried in it. The face was cut from the crystal with a = 3.81 Å. In r²SCAN+rVV10 a thinner clean slab has a lower magnetic state, which isn't used.", "method": "Plane-wave PAW DFT in VASP 6.6.1, with its usual datasets at 450 eV. rev-vdW-DF2 made the structures, from the proposals of the learned potential PET-MAD. RPBE, BEEF-vdW and r²SCAN+rVV10 are single points on those, with all lengths scaled to each one's own lattice. The face is an ideal one, in a small cell with no other defect, and energies are electronic unless they say otherwise. The slab is Rh54, 10.9 Å thick with its lowest 18 atoms held, in a cell of 0.56 nm² by 24.5 Å. Its k-mesh is 3×3 for structures and 4×4 shifted for energies, which are extrapolated from a Gaussian smearing of 0.2 eV, and have a dipole correction. The slab's runs have no spin, and each state was tested for a magnet from one start in rev-vdW-DF2. Against rev-vdW-DF2's, lengths are +1.2% in RPBE, +1.2% in BEEF-vdW, -0.3% in r²SCAN+rVV10. The guest is counted from InH3 less 3/2 H2, in the gas, and the atom that it replaces from solid Rh.", "search": "One Rh atom was replaced in each of 3 of its planes. At each site, PET-MAD relaxed 32 starts up to 1.5 Å off the site, and DFT the lowest one or two that stayed within 2.4 Å of it and left the other atoms on theirs. Any structure in which whole planes of the film had slid was set aside, even if lower, since these values are for the unfaulted film. The guest may be lower between the atoms, on top of the face, or where a neighbour has filled the site, none of which is sought here, and nor is any barrier.", "known_errors": ["Our check against measurements, mostly quoted ones, had only lone atoms in pure metals, with no halogen and only two on a lattice site. It added the interstitials' zero-point energies. For the deepest H's energy against the enthalpy of solution in the bulk, in 14 cases (H), rev-vdW-DF2 was off by a mean 0.11 eV (24% of their mean size), and by 21% in the changes between them, which met our mark. The first figure is 42% in RPBE, 52% in BEEF-vdW and 23% in r²SCAN+rVV10. For the face's state against the deepest, beside the enthalpy of segregation, in 15 cases (C, S, Si and H), rev-vdW-DF2 was off by a mean 0.29 eV (23% of their mean size), and by 56% in the changes between them, which missed our mark. The first figure is 25% in RPBE, 25% in BEEF-vdW and 30% in r²SCAN+rVV10. Those on a lattice site were off by 0.70 eV (50%) and 0.75 eV (79%), against measurements that we had marked beforehand as weak.", "In random samples, the differences between a case's states and tops moved by a mean 0.01 eV (1% of their mean size) and at most 0.10 eV, in 174 cases, with two more k-points each way in rev-vdW-DF2. Lone atoms' formation energies then moved by a mean 0.01 eV (1% of their mean size) and at most 0.14 eV, in 171 cases. The Bader charges' grid wasn't tested.", "Our DFT code, a second code with its own datasets, differed on the energies between states and tops by a mean 0.02 eV (1% of their mean size) and at most 0.14 eV, in 122 cases, and in r²SCAN+rVV10 by a mean 0.02 eV (1% of their mean size) and at most 0.15 eV, in 122 cases. It didn't repeat the formation energies.", "On lattice sites, a larger slab moved those differences in rev-vdW-DF2 by a mean 0.11 eV (13% of their mean size) and at most 0.53 eV, in 18 cases, and the formation energies by a mean 0.09 eV (5% of their mean size) and at most 0.59 eV, in 20 cases.", "Between the atoms, a larger slab moved those differences in rev-vdW-DF2 by a mean 0.08 eV (4% of their mean size) and at most 0.37 eV, in 9 cases, and the formation energies by a mean 0.05 eV (4% of their mean size) and at most 0.20 eV, in 9 cases.", "With three times the starts, on the same potential, 1 of 119 states and 1 of 15 tops were new or over 0.05 eV lower."], "sites": [{"site_under_the_outermost_atoms_Å": 0.0, "the_guest_lies": "in the site", "formation_energy_eV": {"rev-vdW-DF2": -3.71, "RPBE": -3.15, "BEEF-vdW": -3.52, "r²SCAN+rVV10": -3.83, "range": "0.68 eV, 19% of their mean size", "signs": "agree"}, "energy_over_that_at_4.3_Å_eV": {"rev-vdW-DF2": -1.57, "RPBE": -1.39, "BEEF-vdW": -1.35, "r²SCAN+rVV10": -1.55, "range": "0.22 eV, 15% of their mean size", "signs": "agree"}, "in_rev-vdW-DF2": {"move_off_the_site_Å": 0.51, "height_over_the_clean_face's_outermost_atoms_Å": 0.51, "nearest_neighbours_Å": {"Rh": [2.78, 2.78, 2.78, 2.78, 2.78, 2.78, 3.07, 3.07, 3.07]}, "bader_charge_e": 0.56, "largest_move_of_a_film_atom_Å": 0.04, "it_and_its_neighbours_Å": "In 0.00 0.00 0.51; Rh -2.73 -0.01 0.00; Rh -1.37 -2.36 0.00; Rh -1.35 2.37 0.00; Rh 1.37 -2.36 0.00; Rh 2.73 -0.01 0.00; Rh 1.36 2.37 0.00; Rh -1.33 0.77 -2.15; Rh 0.00 -1.53 -2.15; Rh 1.33 0.77 -2.15"}}, {"site_under_the_outermost_atoms_Å": 2.2, "the_guest_lies": "in the site", "formation_energy_eV": {"rev-vdW-DF2": -2.36, "RPBE": -1.98, "BEEF-vdW": -2.4, "r²SCAN+rVV10": -2.56, "range": "0.58 eV, 25% of their mean size", "signs": "agree"}, "energy_over_that_at_4.3_Å_eV": {"rev-vdW-DF2": -0.22, "RPBE": -0.22, "BEEF-vdW": -0.23, "r²SCAN+rVV10": -0.28, "range": "0.06 eV, 25% of their mean size", "signs": "agree"}, "in_rev-vdW-DF2": {"move_off_the_site_Å": 0.05, "height_over_the_clean_face's_outermost_atoms_Å": -2.11, "nearest_neighbours_Å": {"Rh": [2.72, 2.72, 2.72, 2.72, 2.72, 2.72, 2.72, 2.72, 2.72, 2.76, 2.76, 2.76]}, "bader_charge_e": 0.78, "largest_move_of_a_film_atom_Å": 0.1, "it_and_its_neighbours_Å": "In 0.00 0.00 -2.11; Rh 2.72 0.00 -2.13; Rh 1.36 2.35 -2.13; Rh -1.36 2.35 -2.13; Rh 1.36 -2.35 -2.13; Rh -2.72 0.00 -2.13; Rh -1.36 -2.35 -2.13; Rh 1.38 -0.80 0.10; Rh -1.38 -0.80 0.10; Rh 0.00 1.59 0.10; Rh 1.37 0.79 -4.37; Rh -1.37 0.79 -4.37; Rh 0.00 -1.58 -4.37"}}, {"site_under_the_outermost_atoms_Å": 4.3, "the_guest_lies": "in the site", "formation_energy_eV": {"rev-vdW-DF2": -2.14, "RPBE": -1.75, "BEEF-vdW": -2.17, "r²SCAN+rVV10": -2.28, "range": "0.53 eV, 25% of their mean size", "signs": "agree"}, "in_rev-vdW-DF2": {"move_off_the_site_Å": 0.02, "height_over_the_clean_face's_outermost_atoms_Å": -4.31, "nearest_neighbours_Å": {"Rh": [2.72, 2.72, 2.72, 2.72, 2.72, 2.72, 2.76, 2.76, 2.76, 2.76, 2.76, 2.76]}, "bader_charge_e": 0.72, "largest_move_of_a_film_atom_Å": 0.11, "it_and_its_neighbours_Å": "In 0.00 0.00 -4.31; Rh -1.36 2.36 -4.32; Rh 1.36 2.36 -4.32; Rh 2.72 0.00 -4.32; Rh -1.36 -2.36 -4.32; Rh 1.36 -2.36 -4.32; Rh -2.72 0.00 -4.32; Rh 0.00 1.57 -2.05; Rh 1.36 -0.78 -2.05; Rh -1.36 -0.78 -2.05; Rh 1.37 0.79 -6.58; Rh -1.37 0.79 -6.58; Rh 0.00 -1.58 -6.58"}}], "run_times": ["rev-vdW-DF2 single points on a crystal at several volumes in VASP (1 atoms): 361 s on 16 vCPUs (AMD EPYC).", "RPBE single points on a crystal at several volumes in VASP (1 atoms): 28 s on 16 vCPUs (Intel Xeon).", "BEEF-vdW single points on a crystal at several volumes in VASP (1 atoms): 242 s on 16 vCPUs (Intel Xeon).", "r²SCAN+rVV10 single points on a crystal at several volumes in VASP (1 atoms): 82 s on 16 vCPUs (AMD EPYC).", "a search with the learned potential PET-MAD, 4 runs (54 atoms): 38 to 54 s each on 16 vCPUs (AMD EPYC, Intel Xeon).", "rev-vdW-DF2 relaxation of a slab in VASP, with the learned potential PET-MAD choosing the steps, 5 runs (54 atoms): 888 to 1,322 s each on 16 vCPUs (AMD EPYC, Intel Xeon).", "rev-vdW-DF2 single point on a slab in VASP, with Bader's charges by critic2, 4 runs (54 atoms): 658 to 1,159 s each on 16 vCPUs (AMD EPYC).", "RPBE, BEEF-vdW and r²SCAN+rVV10 single points on a slab in VASP, 4 runs (54 atoms): 2,144 to 4,479 s each on 16 vCPUs (AMD EPYC, Intel Xeon).", "rev-vdW-DF2 test for spin in VASP, 4 runs (54 atoms): 3,923 to 8,698 s each on 16 vCPUs (AMD EPYC).", "rev-vdW-DF2 relaxation of a molecule, and its single points in four functionals, in VASP, 2 runs (2 to 4 atoms): 132 to 344 s each on 16 vCPUs (AMD EPYC)."]}